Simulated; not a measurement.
{"formula": "IrH2Cl6", "space_group": "C2/c", "property": "effective masses", "method": {"name": "r²SCAN+rVV10 without spin–orbit coupling or phonons, as the bare bands' conductivity masses, averaged over each edge's carriers at 300 K", "program": "The DFT code and BoltzTraP2 26.3.1"}, "notes": ["A carrier's mass is the harmonic mean over directions.", "The distance to the next band is the least at one k-point, among the states within 0.1 eV of the edge.", "Spin–orbit coupling on its heavy atoms can change the masses markedly.", "The moments are held in their order, which a real crystal may have lost at 300 K. Another order, even of nearly the same energy, can halve or double a heavy mass.", "Coordinates of k are in the reciprocal axes of the conventional cell.", "The remaining notes are on the crystal's structure and ground state.", "Without a U, the gap in r²SCAN+rVV10 of a compound with moments on an open d shell can be several times too narrow.", "The magnetic orders were compared without spin–orbit coupling, which is strong on Ir, and can change which is lowest.", "r²SCAN+rVV10 can choose the wrong magnetic order, or give one to a crystal that really has none."], "caution": "Some of these results are doubtful; see the notes after them.", "values": {"electron_mass_mₑ": 17, "electron_masses_by_direction_mₑ": {"along b": 13, "at 5° from a": 14, "at 5° from the normal to the ab plane": 33}, "electron_density_of_states_mass_mₑ": 11, "effective_density_of_conduction_states_at_300_K_per_cm3": 8.6e+20, "conduction_bottom_at": "zone-boundary point k = (1, 0, −0.5)", "distance_to_the_next_conduction_band_of_its_spin_eV": 1.85, "hole_mass_mₑ": 5.2, "hole_masses_by_direction_mₑ": {"at 2° from c": 2.1, "at 2° from the normal to the bc plane": 22, "along b": 24}, "hole_density_of_states_mass_mₑ": 6.0, "effective_density_of_valence_states_at_300_K_per_cm3": 3.7e+20, "valence_top_at": "zone-boundary point k = (1, 0, 0)", "distance_to_the_next_valence_band_of_its_spin_eV": 0.11}, "structure": {"cell": {"a": 12.136, "b": 10.62, "c": 6.023, "beta": 97.65}, "sites": [["Ir", "4e", 0, 0.0853, 0.25], ["H", "8f", 0.1225, 0.4763, 0.789], ["Cl", "8f", 0.105, 0.078, 0.6085], ["Cl", "8f", 0.1153, 0.2299, 0.1303], ["Cl", "8f", 0.1307, 0.4101, 0.6103]], "relaxed_in": "r²SCAN+rVV10", "starting_structure": "a calculated one from the Alexandria database"}, "ground_state": {"method": "r²SCAN+rVV10", "program": "dft", "energy_above_hull_meV_per_atom": 21, "magnetic_order": "antiferromagnetic"}, "notes_on_the_results": {"notes": ["The conduction band comes within 0.02 eV of its bottom at the zone-boundary point k = (1, 0, 0) too.", "The gap of these bands, 0.38 eV, is well under HSE06's, 1.39, so their edges may be other states than the real ones, or have other shapes."], "on_the_method": {"known_error": "We have no test on magnets or on bands as narrow as its electrons' and holes', whose masses depend strongly on the functional, and whose real carriers often hop as small polarons."}}, "run_times": {"this_property": ["r²SCAN+rVV10 single point with band energies, 4 runs (18 atoms, 108 k-points, spin-polarised): from 66 s (bands at 269 k-points) to 2.1 min (bands at 320 k-points) on 16 vCPUs (Intel Xeon), summing to 5.9 min.", "BoltzTraP2, band interpolation and Boltzmann transport (18 atoms, 10 bands, 277 irreducible k-points): 3 s on 4 vCPUs (AMD EPYC).", "Together these used 95 vCPU-minutes."]}}